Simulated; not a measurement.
{"formula": "Ru3Ir", "space_group": "P6_3/mmc", "property": "electric field gradients and quadrupole couplings", "method": {"name": "r²SCAN", "program": "dft", "known_error": "These runs use's own PAW data, which differ from the ground state's."}, "notes": ["The gradients are for atoms at rest. Vzz is the tensor's principal value of largest size. A coupling is the size of eQVzz/h, for the isotope's tabulated quadrupole moment Q (Stone, IAEA, INDC(NDS)-0833, 2021).", "Spin–orbit coupling is left out, which can move the gradients at and beside Ir. In our tests it moved some heavy elements' by next to nothing, and Bi's in Bi₂Se₃ by over half."], "caution": "Some of these results are doubtful; see the notes after them.", "structure": {"cell": {"a": 5.425, "c": 4.285}, "sites": [["Ru", "6h", 0.8342, 0.6684, 0.25], ["Ir", "2c", "1/3", "2/3", 0.25]], "relaxed_in": "r²SCAN", "starting_structure": "a calculated one from the Materials Project"}, "values": {"sites": {"Ru": {"Vzz_1e21_V_per_m2": -0.61, "asymmetry": 0.56, "isotope": "101Ru", "quadrupole_coupling_size_MHz": 6.75, "highest_NQR_line_MHz": 1.92}, "Ir": {"Vzz_1e21_V_per_m2": -1.97, "asymmetry": 0.0, "Vzz_axis": "along c", "isotope": "191Ir", "quadrupole_coupling_size_MHz": 38.9, "highest_NQR_line_MHz": 19.4}}}, "ground_state": {"method": "r²SCAN", "program": "dft", "energy_above_hull_meV_per_atom": 0, "magnetic_order": "none"}, "notes_on_the_results": {"notes": ["At Ir, a coarser mesh of k-points changes the gradient by 13%.", "By Löwdin's projections in the DFT code, Ir's d orbitals hold 7.79 electrons, and dxy + dx²−y² − (dxz + dyz)/2 − dz² is +0.03, with z along the axis of Vzz. These counts move charge from anions to cations, so they compare only between sites with like neighbours, and to about 0.03 electron. A positive imbalance makes Vzz more positive, but uneven p orbitals, which aren't counted, often outweigh it.", "The gradient at Ir is less sure than the known error says.", "At Ru, a coarser mesh of k-points may change the gradient by up to a quarter, or by 0.04 × 10²¹ V/m² where it is small."]}, "run_times": {"this_property": ["r²SCAN single point with electric field gradients (8 atoms, 4,275 k-points): 75 s on 4 vCPUs (Intel Xeon).", "r²SCAN single point with electric field gradients on a coarser k-mesh as a check (8 atoms, 2,160 k-points): 32 s on 4 vCPUs (Intel Xeon).", "r²SCAN single point (8 atoms, 972 k-points): 20 s on 4 vCPUs (AMD EPYC).", "Together these used 8.5 vCPU-minutes."]}}